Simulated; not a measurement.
{"formula": "CaCu3Ga2Nb2O12", "space_group": "Pn-3", "property": "magnetic ground state among collinear orders", "method": {"name": "r²SCAN", "program": "dft", "known_error": "On insulators without a U in our tests, it told rightly whether a magnet has a net moment or is an antiferromagnet in 124 of 135, missed measured ordered moments by 0.4 μB on average, and gave an order to 9 of 22 that really have none. Its competing phases and elements may have used any of our builds. Put on one zero, their energies agreed within 0.13 meV per atom in nine of ten, but about one magnetic run in fifty ended in another state."}, "notes": ["The moments are spins alone, and a site's is that within a sphere whose radius is about 0.4 of its atom's shortest bond."], "caution": "Some of these results are doubtful; see the notes after them.", "values": {"magnetic_order": "antiferromagnetic", "kind_of_order_is_decided_in_this_method": true, "net_moment_μB_per_formula_unit": 0.0, "site_moments_μB": {"Cu": [0.66, -0.66], "O": [0.07, -0.07]}, "list_of_orders": [{"order": "the ground state's order (spins opposed in all of the Cu–Cu pairs at 3.73 Å and all at 6.46 Å)", "energy_meV_per_magnetic_atom": -1.2}, {"order": "spins opposed in half of the Cu–Cu pairs at 3.73 Å and half at 6.46 Å", "energy_meV_per_magnetic_atom": -1.1}, {"order": "spins opposed in 1/3 of the Cu–Cu pairs at 3.73 Å and all at 6.46 Å", "energy_meV_per_magnetic_atom": -0.6}, {"order": "parallel spins", "energy_meV_per_magnetic_atom": 0}]}, "structure": {"origin_choice": 2, "cell": {"a": 7.458}, "sites": [["Ca", "2a", 0.25, 0.25, 0.25], ["Cu", "6d", 0.25, 0.75, 0.75], ["Ga", "4b", 0, 0, 0], ["Nb", "4c", 0.5, 0.5, 0.5], ["O", "24h", 0.0541, 0.5735, 0.7494]], "relaxed_in": "r²SCAN", "starting_structure": "a calculated one from the Materials Project"}, "ground_state": {"method": "r²SCAN", "program": "dft", "energy_above_hull_meV_per_atom": 50}, "notes_on_the_results": {"notes": ["By their coarse meshes of k-points, the list's energies can be several meV off.", "Learned potentials relaxed some other structures of this formula and put them higher, and DFT didn't calculate them, so one may still be lower.", "Spins are opposed in all of the Cu–Cu pairs at 3.73 Å and in none at 5.27 Å. The spins form alternating (111) layers, 2.2 Å apart.", "This is the lowest state found from 11 collinear starts. The list's distances and energies, per Cu, are from rougher runs with fewer k-points, on the structure relaxed from parallel spins. With the full k-points, and relaxed only where that promised a gain, this state lies 1.2 meV per Cu below parallel spins. Relaxing this order promised next to no gain, so its structure is the one to which the parallel start relaxed. The list leaves out further states, from +0.1 up.", "Without a U, the gap in r²SCAN of a compound with moments on an open d shell can be several times too narrow."]}}